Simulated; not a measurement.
{"formula": "Nb2Ru2In", "space_group": "Cmcm", "property": "orbital make-up of the electronic states", "method": {"name": "r²SCAN, with Löwdin's projections of the states", "program": "our DFT code", "known_error": "In our tests on 61 crystals, our DFT code and VASP agreed within 0.05 eV on a centre and 1 point on a share nine times in ten, but another choice of orbitals often changes a share by 10 to 60% of itself, and typically moves a centre by 0.1 eV, or by 0.3 for an early metal's d and 0.7 for a metal's p."}, "notes": ["Our DFT code projects the states on free atoms' orbitals, made orthogonal by Löwdin's method, and our own script averages over energy, so counts and shares are approximate.", "A shell's centre is the mean energy of the middle 80% of its filled states, over all its element's atoms, and its marks are the means around their 10% and 90% points. Its count includes its share of the bonds, so a formally empty shell has one too.", "Energies are from the Fermi level, and states are counted down to −12 eV, or −17 for Nb 4d, In 5s and In 5p. A shell may have gaps between its marks, so its centre is a mean and needn't be a level. Weight in a distant band can pull a mark far out, and the centre too.", "Densities of states are of both spins, and are converged to about 5%, except beside narrow peaks and in dips. Those at the Fermi level are averaged over about 0.1 eV, so beside a steep edge they take in its tail.", "The rest of the states lies in shells that aren't named, such as most elements' outer s, or in no orbital, as between the atoms. Most metals' empty p shells aren't projected on, so their neighbours' counts and shares take in part of that weight.", "These states are calculated without spin–orbit coupling, which would split In 5p."], "values": {"filled_shells": {"Nb 4d": {"electrons_per_atom": 4.1, "centre_eV": -2.82, "lower_mark_eV": -5.0, "upper_mark_eV": -0.8}, "Ru 4d": {"electrons_per_atom": 7.3, "centre_eV": -2.88, "lower_mark_eV": -4.7, "upper_mark_eV": -1.1}, "In 5s": {"electrons_per_atom": 1.0, "centre_eV": -7.05, "lower_mark_eV": -8.6, "upper_mark_eV": -3.6}, "In 5p": {"electrons_per_atom": 2.2, "centre_eV": -3.55, "lower_mark_eV": -6.2, "upper_mark_eV": -1.1}}, "states_at_the_fermi_level_per_eV_per_atom": 0.26, "mean_states_per_eV_per_atom_in_ranges_from_the_fermi_level": {"−1.5 to 0 eV": 0.67, "−0.3 to 0 eV": 0.23, "0 to 0.3 eV": 0.37, "0 to 1.5 eV": 0.96}, "shares_at_the_fermi_level_percent": {"Nb 4d": 47, "Ru 4d": 36, "In 5p": 6, "In 5s": 1, "the rest": 9}, "states_at_the_fermi_level_per_eV_per_atom_of_its_element": {"Nb 4d": 0.31, "Ru 4d": 0.23, "In 5s": 0.011, "In 5p": 0.082}}, "structure": {"cell": {"a": 3.214, "b": 22.776, "c": 4.489}, "sites": [["Nb", "4c", 0, 0.0522, 0.25], ["Nb", "4c", 0, 0.2454, 0.25], ["Ru", "4c", 0, 0.457, 0.25], ["Ru", "4c", 0, 0.6448, 0.25], ["In", "4c", 0, 0.8533, 0.25]], "relaxed_in": "r²SCAN", "starting_structure": "a calculated one from the Alexandria database"}, "ground_state": {"method": "r²SCAN", "program": "our DFT code", "energy_above_hull_meV_per_atom": 57, "magnetic_order": "none"}, "notes_on_the_results": {"notes": ["Within 1.5 eV of the Fermi level the density of states, per eV and atom and averaged over about 0.1 eV, is highest (1.37) at +0.80 eV. Within 1.5 eV of the Fermi level it is lowest (0.22) at −0.10 eV."]}, "run_times": {"this_property": ["Our DFT code, r²SCAN single point with density of states (10 atoms, 968 k-points, 6,615-point k-mesh for the density of states): 2.0 min on 16 vCPUs (Intel Xeon)."]}}